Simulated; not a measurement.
{"formula": "NaB3O5", "space_group": "P2_1/c", "property": "relaxed structure and ground state", "method": {"name": "r²SCAN", "program": "dft", "in_general": "The crystal is relaxed with density functional theory in a plane-wave PAW code, using r²SCAN, a meta-GGA functional, with spin. DFT starts from a learned potential's guess (PET-MAD or PET-OMat) where that lies near the starting structure, and from the starting structure too where the guess goes far. A few collinear magnetic orders are tried wherever a moment survives, and the relaxation keeps the starting symmetry unless such an order lowers it. All this is at 0 K, for perfectly ordered crystals, without zero-point energy, spin–orbit coupling, a Hubbard U or long-range dispersion forces."}, "values": {"volume_Å3_per_atom": 11.05, "density_g_per_cm3": 2.26, "formation_energy_eV_per_atom": -2.554, "cohesive_energy_eV_per_atom": 6.32, "band_gap_eV": 5.97, "least_direct_gap_eV": 5.97, "magnetic_order": "none"}, "structure": {"cell": {"a": 8.921, "b": 11.084, "c": 12.066, "beta": 90.32}, "sites": [["Na", "4e", 0.0649, 0.1679, 0.212], ["Na", "4e", 0.3894, 0.0894, 0.0781], ["Na", "4e", 0.4082, 0.6305, 0.0624], ["B", "4e", 0.0138, 0.2213, 0.9168], ["B", "4e", 0.1444, 0.6033, 0.463], ["B", "4e", 0.2061, 0.6187, 0.6632], ["B", "4e", 0.2493, 0.1586, 0.4625], ["B", "4e", 0.2763, 0.1149, 0.6739], ["B", "4e", 0.2923, 0.5377, 0.8446], ["B", "4e", 0.3237, 0.5444, 0.3101], ["B", "4e", 0.3584, 0.1662, 0.8589], ["B", "4e", 0.3644, 0.7391, 0.7867], ["O", "4e", 0.0172, 0.6748, 0.4785], ["O", "4e", 0.0601, 0.6777, 0.674], ["O", "4e", 0.1141, 0.1887, 0.4013], ["O", "4e", 0.1745, 0.5752, 0.3561], ["O", "4e", 0.2242, 0.5185, 0.7445], ["O", "4e", 0.2214, 0.1616, 0.5798], ["O", "4e", 0.2273, 0.568, 0.5522], ["O", "4e", 0.3026, 0.5038, 0.1948], ["O", "4e", 0.3121, 0.0418, 0.4284], ["O", "4e", 0.302, 0.2003, 0.757], ["O", "4e", 0.3208, 0.7129, 0.6817], ["O", "4e", 0.3545, 0.6514, 0.8684], ["O", "4e", 0.3685, 0.2528, 0.443], ["O", "4e", 0.3979, 0.0489, 0.8777], ["O", "4e", 0.42, 0.6508, 0.3145]], "relaxed_in": "r²SCAN", "starting_structure": "a measured one from the Crystallography Open Database", "before_relaxation": {"space_group": "P2_1/c", "cell": {"a": 8.99, "b": 11.033, "c": 12.107, "beta": 90.5}, "sites": [["Na", "4e", 0.0594, 0.161, 0.2141], ["Na", "4e", 0.3858, 0.0949, 0.0805], ["Na", "4e", 0.3992, 0.63, 0.0638], ["B", "4e", 0.0154, 0.2197, 0.9165], ["B", "4e", 0.1452, 0.6018, 0.4649], ["B", "4e", 0.2049, 0.6195, 0.6643], ["B", "4e", 0.2488, 0.1577, 0.4641], ["B", "4e", 0.2773, 0.1189, 0.6741], ["B", "4e", 0.286, 0.5403, 0.8471], ["B", "4e", 0.3214, 0.5399, 0.3115], ["B", "4e", 0.3603, 0.1726, 0.8572], ["B", "4e", 0.3601, 0.7412, 0.7882], ["O", "4e", 0.0177, 0.6729, 0.4795], ["O", "4e", 0.0598, 0.6797, 0.6742], ["O", "4e", 0.1157, 0.1913, 0.4008], ["O", "4e", 0.1735, 0.5718, 0.3593], ["O", "4e", 0.221, 0.5198, 0.7472], ["O", "4e", 0.2231, 0.1664, 0.5803], ["O", "4e", 0.2273, 0.5677, 0.5546], ["O", "4e", 0.2973, 0.5009, 0.1969], ["O", "4e", 0.3031, 0.0365, 0.4326], ["O", "4e", 0.3084, 0.2056, 0.7545], ["O", "4e", 0.3193, 0.7147, 0.6837], ["O", "4e", 0.3477, 0.6555, 0.8709], ["O", "4e", 0.3723, 0.2457, 0.4408], ["O", "4e", 0.3953, 0.0541, 0.8796], ["O", "4e", 0.4169, 0.6472, 0.3163]]}}, "measured": ["The calculation began from the structure of COD 2107353 (Krogh-Moe, Acta Crystallographica Section B, 1972)."], "notes_on_the_results": {"notes": ["Relaxed NaB₃O₅: space group P2_1/c, 108 atoms in the primitive cell, 11.05 Å³ per atom, 2.26 g/cm³", "Neighbours: Na1 has 7 O at 2.33 to 2.84 Å. Na2 has 6 O at 2.24 to 2.77 Å [1 more O at 3.14 Å]. Na3 has 6 O at 2.33 to 2.68 Å [1 more O at 3.05 Å]. B1, B2, B5, B6, B8 and B9 have 3 O at 1.34 to 1.41 Å. B3, B4 and B7 have 4 O at 1.44 to 1.51 Å. O1, O2, O3, O4, O7, O8, O11, O12 and O15 have 2 B at 1.35 to 1.48 Å (119 to 130° apart) and 1 Na at 2.24 to 2.50 Å. O5, O9 and O14 have 2 B at 1.35 to 1.49 Å (117 to 137° apart) and 2 Na at 2.46 to 2.77 Å. O6 and O10 have 2 B at 1.34 to 1.44 Å (121 to 140° apart) and 1 Na at 2.63 to 2.84 Å. O13 has 2 B at 1.36 and 1.51 Å (122° apart) and 2 Na at 2.40 and 2.41 Å. The shortest Na–B distance is 2.79 Å and Na–Na 3.38 Å.", "Formation energy: −2.554 eV per atom, from bcc Na (space group Im-3m), α-rhombohedral B (space group R-3m) and O₂ molecules.", "Cohesive energy: 6.32 eV per atom, from free atoms. The elements' own are Na 1.08, B 6.19, O 2.84.", "Magnetism: no moments survive from a start with parallel spins.", "Band gap (r²SCAN): 5.97 eV, direct, at Γ."]}, "run_times": {"this_calculation": ["The learned potential PET-MAD, first guess at the structure, which DFT may not use (108 atoms): 37 s on 4 vCPUs (Intel Xeon).", "r²SCAN single point, 2 runs (108 atoms): 47 s (36 k-points) and 2.5 min (12 k-points, spin-polarised) on 16 vCPUs.", "r²SCAN relaxation (108 atoms, 12 k-points, 8 steps): 85 s on 16 vCPUs (AMD EPYC).", "r²SCAN single point with band energies, 2 runs (108 atoms, 12 k-points): 48 s (bands at 5 k-points) and 73 s (bands at 56 k-points) on 16 vCPUs.", "Together these used 1.8 vCPU-hours."]}}